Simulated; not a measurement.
{"formula": "RbSe2Br6", "space_group": "C2/c", "property": "electric field gradients and quadrupole couplings", "method": {"name": "r²SCAN+rVV10", "program": "dft", "known_error": "In our tests on 74 crystals, none a known magnet or with a U, 83 quadrupole couplings lay typically 10% from the measured ones, but small ones can be far off, and in four salts with nearly degenerate d orbitals Fe's Mössbauer splittings were mostly 1.6 to 3 times too large."}, "notes": ["The gradients are for atoms at rest. Vzz is the tensor's principal value of largest size. A coupling is the size of eQVzz/h, for the isotope's tabulated quadrupole moment Q (Stone, IAEA, INDC(NDS)-0833, 2021). A site's number counts its element's sites in the structure's order.", "The gradients are those of the magnetic state, whose order, uneven filling of the orbitals or slight distortion can give a site a gradient or an asymmetry that the structure's symmetry forbids. Where it makes a site's atoms differ, the largest is given. An NQR line leaves out the hyperfine field of that order, which would split it.", "The remaining notes are on the crystal's structure and ground state.", "r²SCAN+rVV10 can choose the wrong magnetic order, or give one to a crystal that really has none."], "caution": "The crystal's structure or ground state is in some doubt; see the notes after the results.", "structure": {"cell": {"a": 14.443, "b": 12.095, "c": 8.066, "beta": 106.2}, "sites": [["Rb", "4e", 0, 0.1952, 0.25], ["Se", "8f", 0.2492, 0.1386, 0.8186], ["Br", "8f", 0.1142, 0.0418, 0.6116], ["Br", "8f", 0.1173, 0.2552, 0.9382], ["Br", "8f", 0.1271, 0.4508, 0.2816]], "relaxed_in": "r²SCAN+rVV10", "starting_structure": "a calculated one from the Alexandria database"}, "values": {"sites": {"Rb": {"Vzz_1e21_V_per_m2": 2.25, "asymmetry": 0.15, "isotope": "87Rb", "quadrupole_coupling_size_MHz": 7.26, "highest_NQR_line_MHz": 3.64}, "Se": {"Vzz_1e21_V_per_m2": -72.1, "asymmetry": 0.04}, "Br1": {"Vzz_1e21_V_per_m2": 50.3, "asymmetry": 0.2, "Vzz_axis": "towards a neighbouring Se", "isotope": "79Br", "quadrupole_coupling_size_MHz": 375, "highest_NQR_line_MHz": 189}, "Br2": {"Vzz_1e21_V_per_m2": -18.0, "asymmetry": 0.67, "Vzz_axis": "at 89° to its shortest bond (to Se)", "isotope": "79Br", "quadrupole_coupling_size_MHz": 134, "highest_NQR_line_MHz": 71.9}, "Br3": {"Vzz_1e21_V_per_m2": 58.3, "asymmetry": 0.11, "Vzz_axis": "towards a neighbouring Se", "isotope": "79Br", "quadrupole_coupling_size_MHz": 435, "highest_NQR_line_MHz": 218}}}, "ground_state": {"method": "r²SCAN+rVV10", "program": "dft", "energy_above_hull_meV_per_atom": 117, "magnetic_order": "antiferromagnetic", "kind_of_order_is_decided_in_this_method": false}, "notes_on_the_results": {"notes": ["By Löwdin's projections, Br1's p orbital along the axis of Vzz holds 1.44 electrons, and the two across it 1.94 each on average; Br2's p orbital along the axis of Vzz holds 1.88 electrons, and the two across it 1.69 each on average; Br3's p orbital along the axis of Vzz holds 1.37 electrons, and the two across it 1.93 each on average. These counts move charge from anions to cations, so they compare only between sites with like neighbours, and to about 0.03 electron. In our tests such counts followed large changes of a gradient, but not always those of about 10%.", "The remaining notes are on the crystal's structure and ground state.", "The crystal's relaxation moved far from the starting structure.", "The magnetic order is undecided, since the lowest states are too close to rank with confidence.", "The gap depends on the order: in r²SCAN+rVV10 and on the same k-points, another state, with a net moment of 1.0 μB per formula unit, has a gap that is 0.09 eV narrower.", "In r²SCAN+rVV10, a gap as narrow as this crystal's is often half the real one, or less."]}, "run_times": {"this_property": ["r²SCAN+rVV10 single point with electric field gradients (36 atoms, 32 k-points, spin-polarised): 45 s on 16 vCPUs (AMD EPYC).", "r²SCAN+rVV10 single point (36 atoms, 32 k-points, spin-polarised): 97 s on 16 vCPUs (Intel Xeon).", "Together these used 38 vCPU-minutes."]}}